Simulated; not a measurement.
{"title": "Dissociative adsorption, on bare Pt(111): MoCl₅ dissociates at its bond to Cl", "sort": "dissociative adsorption", "process": "Steps of this sort occur in chemical vapour and atomic layer deposition. These molecules and this surface are one of many combinations that were calculated for comparison, and need not be a working process.", "equation": "MoCl₅ → MoCl₄* + Cl*", "notation": "A star marks what is bound to the surface.", "surface": "bare Pt(111)", "molecules": ["MoCl₅, molybdenum pentachloride"], "series": [{"series": "on several surfaces: MoCl₅ dissociates at its bond to Cl", "what_changes": "the surface", "here": "bare Pt(111)"}, {"series": "on bare Pt(111): MCl₅ dissociates at its bond to Cl", "what_changes": "the central atom M", "here": "Mo"}, {"series": "on bare Pt(111): a precursor of Mo dissociates at its bond to Cl", "what_changes": "the rest of the precursor", "here": "MoCl₅"}, {"series": "on bare Pt(111): MoCl₅ loses one Cl after another, the first as it arrives from the gas", "what_changes": "the number of ligands already lost", "here": 0}], "method": {"slab": "The slab was cut from the bulk crystal, with 4 atomic layers. The lowest 2 are held at the bulk's places. The cell has r²SCAN+rVV10's own lattice constants. For this record DFT relaxed all but the 32 held atoms of the slab's 64 (Pt₆₄), in a periodic cell of 11.10 by 11.10 Å at 120° (1.07 nm²) that is 27.5 Å high.", "dft": "Plane-wave PAW DFT in our DFT code, with a cutoff of 570 eV (around which the plane waves fade out), a 3×3 mesh of k-points centred on Γ, Gaussian smearing of 0.2 eV and a dipole correction. Each gas is one molecule in a box, at the same cutoff. Structures were converged on r²SCAN+rVV10's own forces, to 0.03 eV/Å unless a doubt says otherwise, by our optimiser, in which a learned potential only chooses the next point. Each energy is then a single point with a search for lower electronic states, magnetic ones included. The values in rev-vdW-DF2 and RPBE are such single points on r²SCAN+rVV10's structures, and not those methods' own minima or saddles. RPBE has no dispersion term, so can put a state that dispersion binds, as it does a large adsorbed molecule, far too high.", "search": "Paths were searched with the potential PET-MAD (PET-MAD-S 1.6, learned from r²SCAN without spin), with D3(BJ) added. From 6 choices of reacting atoms it relaxed 315 poses with the bonds half made, tried to climb from 48 of them to saddles, and drove the bonds from 30 other starts, and found 58 paths, repeats included. The choices were of these sorts: over one Pt atom; with the molecule's Mo brought to a Pt atom bonded to nine Pt, and its Cl to a Pt atom bonded to nine Pt; with only the ligand brought to a Pt atom bonded to nine Pt. A second learned potential made 177 further searches for saddles and relaxed 200 poses of the adsorbed gas. 9 of the lowest paths were then tried in DFT. The record gives one that runs downhill from the gas if there is one, and otherwise the lowest, preferring those without side reactions. Each saddle has a negative curvature in DFT, and was followed down on both sides. A lower path, or another reaction altogether, may exist. Any barrier between the gas and the path's start wasn't searched for in DFT.", "zero_point_terms": "They are harmonic, from the vibrations of 7 atoms at and around the reacting bonds, with all the others held. Each is for r²SCAN+rVV10's own states, and needn't suit a method whose value is between others.", "warnings": "The optimiser's points go through the program's interface for dynamics, which can warn of a trajectory's energy whenever the search jumps to an unrelated structure. A real change of electronic state at a given structure shows against its single point, and is then listed as a doubt."}, "known_errors": ["This sort of step missed our check against measurements. Against 10 barriers from the gas to the dissociation of H₂, CH₄ and NH₃ on elemental metals, derived from experiments, r²SCAN+rVV10 was off by 0.34 eV on average (55% of their mean size), and too low in 9. Of 24 differences over 0.3 eV between those cases, r²SCAN+rVV10 had the right sign in 24, and was off by 0.26 eV (35%) on average. Most of the references are for a rigid face, where ours relaxes. That of H₂ on Ru is on the way in from the gas, where ours is a later saddle. No precursor was checked.", "In 97 random steps of this kind, searched with one potential, a second search with twice the tries found a path more than 0.1 eV lower, or one with no barrier, in 16, where barriers averaged 0.9 eV. Three slower ones hadn't ended, and neither search can find a mechanism that wasn't among its routes.", "On our structures, mostly of non-metals, VASP's single points repeated 133 of r²SCAN+rVV10's barriers to 0.008 eV on average (1% of their mean size), and 159 reaction energies to 0.012 eV (1%). A finer k-mesh moved such values by under 0.01 eV on average (under 1%), and by 0.17 eV at most.", "Energies are electronic ones, extrapolated to no smearing, with no zero-point, thermal or entropy terms and no spin–orbit coupling. They hold for this slab and coverage, and the slab's size wasn't varied for this case."], "doubts": ["Some of these results are doubtful; see the notes after them."], "reacting_bonds": {"site_and_mechanism": "with only the ligand brought to a Pt atom bonded to nine Pt", "bonds_to_break": ["Mo65–Cl67"], "pairs_that_the_search_drew_together": ["Cl67–Pt60"]}, "outcome": "One saddle was found on the path.", "values": [{"quantity": "barrier", "definition": "The energy of the saddle less that of the path's start.", "eV": {"r²SCAN+rVV10": 0.18, "rev-vdW-DF2": 0.16, "RPBE": 0.07}, "agreement": "The slab's 2 methods with dispersion span 0.02 eV, or 11% of r²SCAN+rVV10's value.", "zero_point_term_to_add_eV": {"r²SCAN+rVV10": -0.01}}, {"quantity": "saddle's energy from the gas", "definition": "The energy of the saddle less that of the reactants apart. It's negative where the saddle lies below the gas's level.", "eV": {"r²SCAN+rVV10": -3.11, "rev-vdW-DF2": -2.36, "RPBE": -0.34}, "agreement": "The slab's 2 methods with dispersion agree on the sign, and span 0.75 eV, or 24% of r²SCAN+rVV10's value. RPBE, without dispersion, has the same sign as r²SCAN+rVV10.", "zero_point_term_to_add_eV": {"r²SCAN+rVV10": 0.01}}, {"quantity": "reverse barrier", "definition": "The energy of the saddle less that of the path's end.", "eV": {"r²SCAN+rVV10": 0.31, "rev-vdW-DF2": 0.22, "RPBE": 0.07}, "agreement": "The slab's 2 methods with dispersion span 0.09 eV, or 29% of r²SCAN+rVV10's value.", "zero_point_term_to_add_eV": {"r²SCAN+rVV10": 0.0}}, {"quantity": "adsorption energy", "definition": "The energy of the path's start less that of the reactants apart. It's negative where the gas binds, before it reacts. Only places near the reacting sites were searched.", "eV": {"r²SCAN+rVV10": -3.28, "rev-vdW-DF2": -2.52, "RPBE": -0.42}, "agreement": "The slab's 2 methods with dispersion agree on the sign, and span 0.76 eV, or 23% of r²SCAN+rVV10's value. RPBE, without dispersion, has the same sign as r²SCAN+rVV10.", "zero_point_term_to_add_eV": {"r²SCAN+rVV10": 0.02}}, {"quantity": "reaction energy", "definition": "The energy of the path's end less that of the reactants apart. It's negative where the step releases energy. The product is the minimum in which this path ends, and may not be the lowest.", "eV": {"r²SCAN+rVV10": -3.42, "rev-vdW-DF2": -2.58, "RPBE": -0.41}, "agreement": "The slab's 2 methods with dispersion agree on the sign, and span 0.84 eV, or 25% of r²SCAN+rVV10's value. RPBE, without dispersion, has the same sign as r²SCAN+rVV10.", "zero_point_term_to_add_eV": {"r²SCAN+rVV10": 0.01}}], "rate_constants": {"about": "log₁₀ of rates in s⁻¹ over one saddle at one site, by harmonic transition-state theory. Each takes its method's energies, and r²SCAN+rVV10's quantum vibrations of the atoms that the zero-point terms cover, with those under 50 cm⁻¹ raised to that. The spread is that of the methods with dispersion. It isn't the whole error, since tunnelling, other paths, anharmonic motion and the other atoms' entropy are left out. None is given where a barrier is too low for the theory, or from a molecule that the method binds by under 3kT. They haven't been checked against measurements, and aren't rates of growth or etching.", "tables": [{"of": "From the path's start over the saddle. The molecule can desorb instead, so this doesn't rank gases by how readily they react.", "rates": [{"celsius": 100, "log10_per_second": {"r²SCAN+rVV10": 10.5, "rev-vdW-DF2": 10.7, "RPBE": 11.9}, "spread_in_decades": 0.2}, {"celsius": 200, "log10_per_second": {"r²SCAN+rVV10": 11.0, "rev-vdW-DF2": 11.1, "RPBE": null}, "spread_in_decades": 0.1}, {"celsius": 300, "log10_per_second": {"r²SCAN+rVV10": 11.4, "rev-vdW-DF2": 11.4, "RPBE": null}, "spread_in_decades": 0.0}, {"celsius": 400, "log10_per_second": {"r²SCAN+rVV10": 11.6, "rev-vdW-DF2": 11.7, "RPBE": null}, "spread_in_decades": 0.1}]}, {"of": "Backwards from the path's end over the saddle.", "rates": [{"celsius": 100, "log10_per_second": {"r²SCAN+rVV10": 8.3, "rev-vdW-DF2": 9.5, "RPBE": 11.6}, "spread_in_decades": 1.2}, {"celsius": 200, "log10_per_second": {"r²SCAN+rVV10": 9.2, "rev-vdW-DF2": 10.2, "RPBE": 11.8}, "spread_in_decades": 1.0}, {"celsius": 300, "log10_per_second": {"r²SCAN+rVV10": 9.8, "rev-vdW-DF2": 10.6, "RPBE": 11.9}, "spread_in_decades": 0.8}, {"celsius": 400, "log10_per_second": {"r²SCAN+rVV10": 10.2, "rev-vdW-DF2": 10.9, "RPBE": 12.0}, "spread_in_decades": 0.7}]}]}, "notes": ["A separate search over sites and conformers found no product of this equation alone that lies more than 0.05 eV below this path's.", "In rev-vdW-DF2 the atoms' moments differ much from r²SCAN+rVV10's in the path's start, the saddle and the path's end.", "In RPBE the atoms' moments differ much from r²SCAN+rVV10's in the path's start and the saddle."], "states": {"about": "All of these are r²SCAN+rVV10's, unless a key names another method. An atom's number is its place in the cell, and a bonded neighbour is any atom within about 1.3 times the sum of the covalent radii, which at a saddle can be a mere contact. Energies count from the surface before the step, with any arriving gas far away. An imaginary wavenumber is from DFT's curvature along a direction that the optimiser's model gave, so its size is a lower limit. Atoms' moments are Hirshfeld's. Where a molecule has no bound empty level, its LUMO is a state of its box. A d band's centre is taken from 10 eV below the Fermi level to 5 eV above. The dipole is the whole cell's, and is positive where its positive end is on top.", "in_order": [{"state": "the surface before the step", "is": "a minimum", "bonded_neighbours_Å": {"Pt60": "9 Pt at 2.77 to 2.79"}, "bader_charges_e": {"Pt60": -0.05}, "work_function_eV": 5.82, "d_band_centres_from_the_fermi_level_eV": {"Pt60": -2.43}, "dipole_e_Å": 0.0}, {"state": "the arriving gas", "is": "a molecule of MoCl₅", "lengths_Å": {"Mo65–Cl67": 2.31}, "bonded_neighbours_Å": {"Mo65": "Cl70 2.22, Cl69 2.24, Cl66 2.24, Cl68 2.31, Cl67 2.31", "Cl67": "Mo65 2.31"}, "bader_charges_e": {"Mo65": 2.08, "Cl67": -0.46}, "moments_muB": {"molecule": 1.0, "Mo65": 0.79}, "homo_lumo_gap_eV": {"r²SCAN+rVV10": 0.49}}, {"state": "the path's start", "is": "a minimum", "energy_eV": -3.28, "lengths_Å": {"Mo65–Cl67": 2.62, "Cl67–Pt60": 3.06}, "bonded_neighbours_Å": {"Pt60": "Mo65 2.50, 9 Pt at 2.71 to 2.87", "Mo65": "Cl69 2.30, Cl68 2.39, Cl70 2.44, Cl66 2.44, Cl67 2.62, Pt60 2.50, Pt59 3.05", "Cl67": "Pt57 2.40, Mo65 2.62"}, "bader_charges_e": {"Pt60": -0.2, "Mo65": 1.74, "Cl67": -0.41, "sum over the atoms from the gas": -0.37}, "moments_muB": {"cell": -2.5, "Pt60": -0.06, "Mo65": 1.54, "Cl67": 0.02}, "work_function_eV": 6.08, "dipole_e_Å": -0.15, "other_bonds_since_the_reactants": "Pt55–Cl70, Pt57–Cl67, Pt59–Mo65, Pt59–Cl68, Pt60–Mo65 and Pt64–Cl66 formed"}, {"state": "the saddle", "is": "a saddle", "energy_eV": -3.11, "lengths_Å": {"Mo65–Cl67": 3.59, "Cl67–Pt60": 3.45}, "imaginary_wavenumber_per_cm": 48, "bonded_neighbours_Å": {"Pt60": "Mo65 2.47, 9 Pt at 2.73 to 2.87", "Mo65": "Cl69 2.27, Cl68 2.34, Cl66 2.43, Cl70 2.44, Pt60 2.47, Pt59 2.89", "Cl67": "Pt57 2.29"}, "bader_charges_e": {"Pt60": -0.22, "Mo65": 1.71, "Cl67": -0.39, "sum over the atoms from the gas": -0.36}, "moments_muB": {"cell": -1.12, "Pt60": -0.02, "Mo65": 1.44, "Cl67": 0.0}, "work_function_eV": 5.99, "dipole_e_Å": -0.1, "other_bonds_since_the_reactants": "Pt55–Cl70, Pt57–Cl67, Pt59–Mo65, Pt59–Cl68, Pt60–Mo65 and Pt64–Cl66 formed"}, {"state": "the path's end", "is": "a minimum", "energy_eV": -3.42, "lengths_Å": {"Mo65–Cl67": 5.15, "Cl67–Pt60": 4.52}, "bonded_neighbours_Å": {"Pt60": "Mo65 2.42, 9 Pt at 2.67 to 2.87", "Mo65": "Cl69 2.27, Cl68 2.36, Cl66 2.43, Cl70 2.44, Pt60 2.42, Pt59 2.87", "Cl67": "Pt62 2.46, Pt57 2.46, Pt58 2.52"}, "bader_charges_e": {"Pt60": -0.22, "Mo65": 1.68, "Cl67": -0.32, "sum over the atoms from the gas": -0.42}, "moments_muB": {"cell": 0.1, "Pt60": 0.0, "Mo65": 1.41, "Cl67": 0.0}, "work_function_eV": 5.74, "dipole_e_Å": 0.05, "other_bonds_since_the_reactants": "Pt55–Cl70, Pt57–Cl67, Pt58–Cl67, Pt59–Mo65, Pt59–Cl68, Pt60–Mo65, Pt62–Cl67 and Pt64–Cl66 formed"}]}, "structures": {"about": "Positions in Å of the reacting groups and the atoms that hold them, with the vacuum along +z. The slab is periodic in its plane, so two bonded atoms may be printed a cell apart. The minima and saddles are r²SCAN+rVV10's.", "the path's start": "Pt55 5.48 1.53 12.86; Pt57 5.56 6.33 12.92; Pt58 9.73 -0.86 12.79; Pt59 8.33 1.53 12.94; Pt60 6.93 4.00 12.75; Pt62 6.94 8.79 12.79; Pt64 9.76 4.02 12.86; Mo65 7.29 3.36 15.15; Cl66 9.47 4.45 15.19; Cl67 5.99 5.63 15.17; Cl68 8.46 1.28 15.33; Cl69 7.10 3.68 17.42; Cl70 5.24 2.03 15.18", "the saddle": "Pt55 5.50 1.54 12.87; Pt57 5.56 6.38 12.88; Pt58 9.74 -0.85 12.75; Pt59 8.35 1.54 12.91; Pt60 6.93 4.02 12.87; Pt62 6.96 8.81 12.78; Pt64 9.78 4.02 12.87; Mo65 7.44 3.16 15.13; Cl66 9.58 4.31 15.22; Cl67 5.63 6.25 15.17; Cl68 8.59 1.13 15.32; Cl69 7.06 3.83 17.27; Cl70 5.36 1.90 15.22", "the path's end": "Pt55 5.48 1.54 12.89; Pt57 5.54 6.30 12.79; Pt58 9.64 -0.79 12.74; Pt59 8.31 1.58 12.92; Pt60 6.91 4.01 12.89; Pt62 7.04 8.86 12.80; Pt64 9.78 4.03 12.87; Mo65 7.42 3.20 15.11; Cl66 9.59 4.30 15.25; Cl67 5.59 7.99 14.59; Cl68 8.59 1.17 15.37; Cl69 6.62 4.60 16.71; Cl70 5.38 1.87 15.26"}, "notes_on_the_results": {"doubts": ["The program warned of the electronic state or energy of the surface before the step (unconfirmed nonmagnetic state).", "The program warned of the electronic state or energy of the path's start (unconfirmed state).", "The program warned of the electronic state or energy of the saddle (unconfirmed state).", "The program warned of the electronic state or energy of the path's end (unconfirmed state)."]}, "run_times": ["search for the step's paths with the learned potential PET-MAD and D3(BJ), 2 runs (70 atoms): 2,299 to 2,353 s each on 16 vCPUs (AMD EPYC, Intel Xeon).", "first guesses at the step's saddles with the learned potential PET-MAD and D3(BJ), 2 runs (70 atoms): 289 to 397 s each on 16 vCPUs (AMD EPYC).", "searches for saddles and their ends with a learned potential, and not DFT, 6 runs (70 atoms): 20 to 238 s each on one shared H100.", "turning groups about their bonds, with no energies, 2 runs: 2 s each on 4 vCPUs (AMD EPYC).", "relaxations with a learned potential, and not DFT, 3 runs (70 atoms): 22 to 42 s each on one shared H100.", "checks of the proposed structures with the learned potential PET-MAD and D3(BJ), 3 runs (70 atoms): 16 to 102 s each on 8 vCPUs (AMD EPYC, Intel Xeon).", "r²SCAN+rVV10 relaxation in our DFT code, with the learned potential PET-MAD choosing the steps (64 atoms): 159 s on 16 vCPUs (AMD EPYC).", "r²SCAN+rVV10 single point in our DFT code, with a search for lower electronic states (64 atoms): 2,826 s on 16 vCPUs (AMD EPYC).", "r²SCAN+rVV10 relaxation of a molecule in our DFT code, with the learned potential PET-MAD choosing the steps (6 atoms): 125 s on 8 vCPUs (Intel Xeon).", "r²SCAN+rVV10 single point of a molecule in our DFT code, with a search for lower electronic states (6 atoms): 79 s on 8 vCPUs (Intel Xeon).", "r²SCAN+rVV10 search for saddles and their ends in our DFT code, with the learned potential PET-MAD choosing the steps, 2 runs (70 atoms): 26,928 to 54,030 s each on 32 vCPUs (AMD EPYC).", "r²SCAN+rVV10 relaxation in our DFT code, with the learned potential PET-MAD choosing the steps, 12 runs (70 atoms): 1,244 to 4,038 s each on 32 vCPUs (AMD EPYC, Intel Xeon).", "r²SCAN+rVV10 single point in our DFT code, with a search for lower electronic states, 15 runs (70 atoms): 1,009 to 4,191 s each on 32 vCPUs (AMD EPYC, Intel Xeon).", "search for the lowest product with the learned potential PET-MAD and D3(BJ) (70 atoms): 326 s on 16 vCPUs (Intel Xeon).", "rev-vdW-DF2 single point of a molecule in our DFT code, with a search for lower electronic states (6 atoms): 130 s on 8 vCPUs (Intel Xeon).", "RPBE single point of a molecule in our DFT code, with a search for lower electronic states (6 atoms): 65 s on 8 vCPUs (Intel Xeon).", "rev-vdW-DF2 single point in our DFT code, with a search for lower electronic states (64 atoms): 528 s on 16 vCPUs (AMD EPYC).", "RPBE single point in our DFT code, with a search for lower electronic states (64 atoms): 536 s on 16 vCPUs (AMD EPYC).", "rev-vdW-DF2 single point in our DFT code, with a search for lower electronic states, 2 runs (70 atoms): 262 to 688 s each on 32 vCPUs (AMD EPYC).", "RPBE single point in our DFT code, with a search for lower electronic states, 2 runs (70 atoms): 176 to 310 s each on 32 vCPUs (AMD EPYC).", "r²SCAN+rVV10 force constants by finite differences in our DFT code, 5 runs (70 atoms): 2,877 to 5,260 s each on 32 vCPUs (AMD EPYC, Intel Xeon).", "r²SCAN+rVV10 force constants by finite differences in our DFT code (6 atoms): 1,377 s on 8 vCPUs (Intel Xeon).", "r²SCAN+rVV10 force constants by finite differences in our DFT code, 2 runs (64 atoms): 254 to 794 s each on 16 vCPUs (AMD EPYC, Intel Xeon).", "rev-vdW-DF2 single points on 3 structures in our DFT code, with a search for lower electronic states (70 atoms): 777 s on 32 vCPUs (AMD EPYC).", "RPBE single points on 3 structures in our DFT code, with a search for lower electronic states (70 atoms): 802 s on 32 vCPUs (AMD EPYC)."]}